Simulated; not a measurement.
{"formula": "La2NiMnO6", "space_group": "R-3", "property": "electronic permittivity and Born charges", "method": {"name": "HSE06 perturbation theory, with the ions held, on the structure from r²SCAN+U (U = 2.4 eV on Ni and 1.7 eV on Mn), in its magnetic order", "program": "dft", "known_error": "In our tests of HSE06 on 15 magnetic insulators, beside four in which it gave no value or didn't finish, the electronic permittivity was typically 6% from the measured one, and no crystal's mean error was much over 10%, except in two compounds of Eu, whose values were 20 and 51% too high."}, "notes": ["The indices and the reflectance, at normal incidence, hold well below the gap and above the vibrations, and the polarisability is by Clausius and Mossotti's relation. A single permittivity is a mean over directions, and the single index and the reflectance follow from the mean electronic permittivity. The principal indices are listed lowest first, and the birefringence is their spread.", "Tensors have x along a and y in the plane of a and b, and a Born tensor is that of the atom at its site's listed position, with a row for each direction of the field.", "The structure's stability wasn't tested in HSE06.", "The remaining notes are on the crystal's structure and ground state.", "In our tests on oxides, the gap in r²SCAN with a U missed measured ones by 0.5 eV on average, and was about as often too wide as too narrow.", "r²SCAN+U can choose the wrong magnetic order, or give one to a crystal that really has none."], "structure": {"cell": {"a": 5.521, "c": 13.228}, "sites": [["La", "6c", 0, 0, 0.2501], ["Ni", "3a", 0, 0, 0], ["Mn", "3b", 0, 0, 0.5], ["O", "18f", 0.0127, 0.4462, 0.2483]], "relaxed_in": "r²SCAN+U (U = 2.4 eV on Ni and 1.7 eV on Mn)", "starting_structure": "a calculated one from the Open Quantum Materials Database"}, "values": {"electronic_permittivity": 5.73, "refractive_index": 2.39, "principal_refractive_indices": [2.366, 2.408, 2.408], "birefringence": 0.043, "reflectance_below_the_gap": 0.169, "electronic_polarisability_Å3_per_formula_unit": 17.0, "electronic_permittivity_tensor": [[5.8, 0, 0], [0, 5.8, 0], [0, 0, 5.6]], "born_charges_e": [{"site": "La", "mean": 4.3, "tensor": [[4.43, 0.22, 0], [-0.22, 4.43, 0], [0, 0, 4.05]]}, {"site": "Ni", "mean": 2.45, "tensor": [[2.5, -0.11, 0], [0.11, 2.5, 0], [0, 0, 2.34]]}, {"site": "Mn", "mean": 4.21, "tensor": [[4.27, 0.08, 0], [-0.08, 4.27, 0], [0, 0, 4.08]]}, {"site": "O", "mean": -2.54, "tensor": [[-2.5, -0.53, 0.53], [-0.39, -2.71, 0.44], [0.47, 0.59, -2.42]]}]}, "ground_state": {"method": "r²SCAN+U", "program": "dft", "energy_above_hull_meV_per_atom": 0, "magnetic_order": "ferromagnetic"}, "run_times": {"this_property": ["HSE06 single point (10 atoms, 50 k-points, spin-polarised): 1.8 min on 16 vCPUs (AMD EPYC).", "HSE06 DFPT permittivity and Born charges with their ground state, 2 runs (10 atoms, spin-polarised): 11 min (50 k-points) and 11 min (5×5×5 k-mesh) on 16 vCPUs.", "Together these used 6.5 vCPU-hours."]}}